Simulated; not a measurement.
{"formula": "BeGeAs2", "space_group": "I-42d", "property": "core-level binding energy in X-ray photoemission", "of": {"line": "Be 1s"}, "method": {"name": "HSE06 without the valence electrons' spin–orbit coupling, with a core electron taken out of one atom in a supercell of 64 atoms, and the valence electrons relaxed (ΔSCF)", "program": "dft", "known_error": "In our tests without moments, this calculation in HSE06 missed 25 measured lines of B to Ti by 0.45 eV on average, mostly on the low side."}, "notes": ["The hole leaves the supercell charged. The DFT code adds 0.17 eV for its periodic images, with the electrons' permittivity of 11.1 to 11.2 that it gives in r²SCAN.", "Counted from the valence band's top, an energy tells as much of that top as of the atom's charge, and a spectrum that is counted from the Fermi level would lie higher.", "The energies are the calculation's own, with no measured line to set their scale. In the supercell, the DFT code's search for a lower state of the electrons was off. Satellites, vibrations and surfaces are left out."], "values": {"binding_energy_from_the_valence_band_top_eV": 111.49, "counted_from": "the valence band's top"}, "structure": {"cell": {"a": 5.4, "c": 10.849}, "sites": [["Be", "4a", 0, 0, 0], ["Ge", "4b", 0, 0, 0.5], ["As", "8d", 0.2217, 0.25, 0.125]], "relaxed_in": "r²SCAN", "starting_structure": "a calculated one from the Materials Project"}, "ground_state": {"method": "r²SCAN", "program": "dft", "energy_above_hull_meV_per_atom": 0, "magnetic_order": "none"}, "notes_on_the_results": {"notes": ["The same calculation in plain r²SCAN gives 112.06 eV. Part of that difference is the core's own, and alike in all of the element's crystals.", "The remaining notes are on the crystal's structure and ground state.", "At its size, the gap in r²SCAN is typically 20 to 40% too narrow, by our tests, and can be under half the real one."]}, "run_times": {"this_property": ["HSE06 single point (8 atoms, 72 k-points): 17 s on 16 vCPUs (AMD EPYC).", "r²SCAN DFPT permittivity and Born charges with their ground state (8 atoms, 200 k-points, 11×11×11 k-mesh for the density and further k-points of its own for the field's response): 62 s on 16 vCPUs (AMD EPYC).", "pydefect, image-charge correction: 2 s on 4 vCPUs (AMD EPYC).", "HSE06 ΔSCF core-level binding energy from a ground state and a spin-polarised core-hole run (64 atoms, 9 k-points): 42 min on 32 vCPUs (AMD EPYC).", "r²SCAN single point (8 atoms, 72 k-points): 8 s on 4 vCPUs (AMD EPYC).", "r²SCAN ΔSCF core-level binding energy from a ground state and a spin-polarised core-hole run (64 atoms, 9 k-points): 2.8 min on 16 vCPUs (AMD EPYC).", "Together these used 24 vCPU-hours."]}}